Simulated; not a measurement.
{"formula": "Ba3P2Se8", "space_group": "P2_1/c", "property": "point defect", "of": {"defect": "La on Ba's site", "site": ["Ba", "4e", 0.2545, 0.0682, 0.4719]}, "method": {"name": "r²SCAN+rVV10 supercell at one k-point, searched from several starting structures in PBEsol, corrected for its size, and set against HSE06's band edges", "program": "VASP 6.6.1, with our DFT code for the band edges and the permittivity, and pydefect 0.10.1 for the correction"}, "notes": ["Charges from +1 to −1 were calculated, in a supercell of 104 atoms whose images lie 13.8 Å apart. There, at one mean-value k-point, away from Γ, VASP relaxed 13 defect structures with PBEsol, and then, with r²SCAN+rVV10, the best at each charge that the defect held. A relaxation stops, often at its first step in the second functional, once it is predicted to gain under 4 meV more in the first or 8 meV in the second, and that gain is counted. One that runs out of steps may have up to 50 meV left. The size correction (after Kumagai and Oba) uses a static permittivity of 11.2 to 13.6 by axis. Of three sites it is on the one that is lowest at a charge of +1, by 0.11 and 0.11 eV in PBEsol. Its other charges were started only there, and on another site its levels may differ.", "Only the nearest neighbours are listed, so longer bonds may be left out.", "The remaining notes are on the crystal's structure and ground state.", "The gap in r²SCAN+rVV10 is typically 20 to 30% too narrow, by our tests."], "caution": "Some of these results are doubtful; see the notes after them.", "values": {"host_band_gap_eV": 2.04, "stable_charges": [1, 0], "further_charges_may_be_stable": true, "transition_levels": [{"charges": "+1/0", "above_valence_band_eV": null, "below_conduction_band_eV": null}], "formation_energy_with_fermi_level_at_valence_band_top_eV": {"+1": -0.04, "0": null}, "formation_energy_with_fermi_level_in_mid_gap_eV": 0.97, "growth_for_these_energies": {"favours_the_defect": "most", "chemical_potentials_from_elements_at_0_K_eV": {"La": -5.85, "Ba": -4.65}, "in_equilibrium_with": ["the phases into which the crystal would decompose, in its place", "solid BaSe from the Materials Project", "solid BaSe₃ from the Materials Project", "solid LaSe₂ from the Materials Project"]}}, "structure": {"cell": {"a": 18.019, "b": 6.888, "c": 12.241, "beta": 89.69}, "sites": [["Ba", "4e", 0.0783, 0.0083, 0.1478], ["Ba", "4e", 0.2545, 0.0682, 0.4719], ["Ba", "4e", 0.4231, 0.516, 0.3271], ["P", "4e", 0.1389, 0.5459, 0.3326], ["P", "4e", 0.3619, 0.0206, 0.1673], ["Se", "4e", 0.0695, 0.716, 0.8975], ["Se", "4e", 0.0908, 0.2309, 0.8927], ["Se", "4e", 0.1248, 0.5472, 0.1537], ["Se", "4e", 0.2486, 0.5856, 0.409], ["Se", "4e", 0.2513, 0.1429, 0.2005], ["Se", "4e", 0.3781, 0.7345, 0.0913], ["Se", "4e", 0.4199, 0.0098, 0.326], ["Se", "4e", 0.421, 0.2345, 0.0646]], "relaxed_in": "r²SCAN+rVV10", "starting_structure": "a calculated one from the Materials Project"}, "ground_state": {"method": "r²SCAN+rVV10", "program": "our DFT code", "energy_above_hull_meV_per_atom": 7, "magnetic_order": "none"}, "notes_on_the_results": {"notes": ["Aligned by the mean electrostatic potential, HSE06's valence-band top lies 0.31 eV below r²SCAN+rVV10's, and its conduction-band bottom 0.25 eV above r²SCAN+rVV10's, whose gap is 1.48 eV with the supercell's settings. Unless it is said below, a deep level stays put while those edges move, so its depth changes by that edge's shift.", "The level (+1/0) isn't settled: at a charge of 0, the search for a trapped electron found only one that has at most a quarter of its orbital on any one atom, and whose depth this method can't give. It isn't known whether the defect can turn negative.", "At a charge of +1, it has 9 Se at 3.15 to 3.52 Å, where Ba had 10 Se at 3.32 to 3.97 Å (of which 1 Se is now 4.24 Å away).", "These energies put the crystal 7 meV per atom above its competing phases of other formulas, which is within the functional's error, so it is taken as level with them, which narrows the chemical potentials' range or fixes them.", "Where La has a partly filled d or f shell, its levels are less sure, since r²SCAN misplaces such a shell. At a charge of −1 the extra electrons spread widely from each of the search's usual starting structures that settled in PBEsol, whose conduction band lies too low. So four distorted starting structures were relaxed again at a k-point where that band lies 0.22 eV higher. None gave a settled structure with those electrons localised in the gap. A DX centre isn't ruled out.", "These further numbers aren't settled. A state at a charge of 0 isn't counted, since a carrier might trap itself more deeply. If it is counted, then by r²SCAN+rVV10's own states, at +1, 0 and −1, (+1/0) lies 0.02 eV inside the conduction band. A carrier in a wide orbital is counted from its band edge there, and moves with it from r²SCAN to HSE06. The energy of an electron in a wide orbital depends on the cell. At its one k-point, the perfect crystal's lowest empty level lies 0.23 eV above the conduction-band bottom. At a charge of 0 the search for a trapped electron found one that is bound by 0.29 eV, but only 21% of it lies on its leading atom. The distortion that traps the electron costs 0.60 eV, so that its light would peak at 1.15 eV.", "These numbers aren't settled, and are only for information. With the Fermi level at the valence-band top, the formation energy came out at 1.93 eV or less at a charge of 0. A bound isn't a run's energy, but that of the next charge with a weakly bound carrier added.", "With the Fermi level at the valence-band top, the formation energy is 4.18 eV at a charge of −1. By these runs that charge is never stable, and in a larger cell the defect may not keep it.", "With the Fermi level less than 0.04 eV above the valence-band top its energy is below zero, so it would form until it had pushed the Fermi level back.", "The remaining notes are on the crystal's structure and ground state.", "Learned potentials relaxed some other structures of this formula and put them higher, and DFT didn't calculate them, so one may still be lower."], "on_the_method": {"known_error": "Twenty donors' levels were 0.15 eV from measured ones on average, but the seven deeper than 0.1 eV were 0.4 off and the worst 1.4; formation energies were 0.5 eV off for Schottky and Frenkel pairs, nearly all in halides, and a like calculation of neutral oxygen vacancies was 0.8 eV off."}}, "run_times": {"this_property": ["Our DFT code, r²SCAN single point, 2 runs (52 atoms): 12 s (8 k-points) and 31 s (30 k-points) on 16 vCPUs (AMD EPYC).", "Our DFT code, r²SCAN single point with band energies, 3 runs (52 atoms): from 19 s (8 k-points, bands at 5 k-points) to 51 s (8 k-points, bands at 32 k-points) on 16 vCPUs (AMD EPYC), summing to 1.7 min.", "Our DFT code, HSE06 single point (52 atoms, 4 k-points): 7.3 min on 32 vCPUs (AMD EPYC).", "Our DFT code, r²SCAN DFPT Γ-point phonons, permittivity and Born charges with their ground state (52 atoms, 12 k-points, further k-points of its own for the field's response): 15 min on 16 vCPUs (AMD EPYC).", "pydefect, finite-size charge corrections, 19 runs: 2 to 5 s each on 4 vCPUs, summing to 58 s.", "Its runs, timed or not, include those on the perfect crystal, and any on an element, but not those behind its hull of competing phases."]}}